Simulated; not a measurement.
{"material": "Mo₂S₃ on In₂AsP(001)", "family": "metallic compounds on III–V and II–VI semiconductors", "design": {"semiconductor": "In2AsP", "face": "(001)", "contact": "Mo2S3"}, "name": "Mo₂S₃ on In₂AsP(001)", "semiconductor": "In2AsP", "semiconductor_face": "(001)", "contact": "Mo2S3", "contact_structure": "relaxed from COD 1527605", "contact_space_group": "P2_1/m", "spin": "none, so any magnetic order is left out", "terminating_element": null, "segregated_element": null, "method": "Periodic cells of alternating semiconductor and contact, each with two interfaces and its own orientation of the contact, which takes the strain. The learned potential PET-MAD chose each cell's endings and arrangement. Our DFT code then relaxed all but the semiconductor's middle in r²SCAN (PAW, 480 eV). A barrier joins r²SCAN's Fermi level to the bulk's HSE06 band edges through the electrostatic potential in that middle, with spin–orbit coupling in the valence edge. It and the interface energy are means of the cell's two interfaces. The interface energy is against the bulk semiconductor and the strained contact, whose strain energy is the learned potential's, at the chemical potentials given, which are in the middle of any range that is left free, and against the pure element for any added atoms. That with no reservoir has each cell at the potentials that favour it least, of those that the two crystals allow with the difference between the two mixed elements held as given. A relaxation has settled once its forces are under 0.12 eV/Å and the next step promises under 0.03 eV, or once they are under 0.35 eV/Å and two steps have gained under 0.03 eV.", "check_against_measurements": {"summary": "This method failed its comparison with measurements on such contacts. Against 47 published barriers of cleanly laid contacts on III–V crystals, nearly all pure metals and two on an antimony-covered face, it was 0.30 eV off (root mean square), and 0.19 eV too low on average. The difference between two contacts on one crystal was 0.22 eV off, which is worse than the 0.17 eV of predicting none, though the difference between two semiconductors under one metal did beat that. These compounds, the ordered alloys and interface energies are unchecked. So these values are this method's, and aren't known to be a real contact's.", "properties": {}}, "notes": ["arsenic's chemical potential is against its layers as r²SCAN relaxed them, which lie much further apart than in grey arsenic", "every interface is clean and at 0 K; the search lets the outer 3 to 4 Å of each crystal mix, which for a reactive metal can take up most or all of the contact, as that may be only 11 Å thick", "the search is short and can miss the lowest arrangement, and the barriers have no image lowering or band bending", "the k-mesh is shifted to leave out the zone's centre, so states at a band's very edge aren't sampled; a negative barrier means that the Fermi level lies in the band, and its size is rough", "VASP supplied the band edges' small steps from the k-mesh to the true extrema, and the spin–orbit shift", "the two mixed elements' chemical potentials differ as the energies of formation of InAs and InP do, or as nearly as the contact allows", "In₂AsP is an ordered crystal, which stands for the alloy with equal parts"], "caution": "Some of these results are doubtful; see the notes after them.", "electron_barrier_eV": 0.25, "hole_barrier_eV": 0.5, "hse06_band_gap_eV": 0.75, "interface_energy_J_per_m2": 0.48, "interface_energy_with_no_reservoir_J_per_m2": 1.03, "values_are": "means over the cells", "cells_without_a_result": 0, "barrier_standard_error_eV": 0.12, "barrier_standard_error_is": "from the difference between a cell's two interfaces", "chemical_potentials_against_the_elements_eV": {"In": -0.37, "As": -0.39, "P": -0.37, "Mo": -1.02, "S": -0.68}, "cells": [{"contact_face": "(10-1)", "contact_strains_percent": [0.3, -1.4], "area_angstrom2": 90.2, "formula": "As25In56Mo24P26S45", "electron_barrier_eV": 0.35, "hole_barrier_eV": 0.4, "interface_energy_J_per_m2": 0.43, "rough_electron_barriers_at_the_semiconductors_upper_and_lower_faces_from_the_field_in_its_middle_eV": [0.59, 0.11], "k_mesh": [4, 4, 1], "largest_force_eV_per_angstrom": 0.105, "relaxation_settled": true, "thickest_mixed_layer_angstrom": 1.2, "contact_atoms": 69, "contact_atoms_over_3.6_angstrom_from_the_semiconductors": 51, "structure_from_the_learned_potential": {"lattice_angstrom": [[-8.495, 4.248, 0.0], [-4.247, -8.496, 0.0], [3.384, 2.003, 46.22]], "species": ["Mo", "Mo", "Mo", "S", "S", "S", "S", "S", "S", "S", "S", "S", "S", "P", "S", "S", "S", "S", "S", "In", "In", "In", "In", "In", "P", "P", "P", "P", "P", "In", "In", "In", "In", "In", "As", "As", "As", "As", "As", "In", "In", "In", "In", "In", "P", "P", "P", "P", "P", "In", "In", "In", "In", "In", "As", "As", "As", "As", "As", "In", "In", "In", "In", "In", "P", "P", "P", "P", "P", "In", "In", "In", "In", "In", "As", "As", "As", "As", "As", "In", "In", "In", "In", "In", "P", "P", "P", "P", "P", "In", "In", "In", "In", "In", "As", "As", "As", "As", "As", "In", "In", "In", "In", "In", "P", "P", "P", "P", "P", "In", "In", "In", "In", "In", "As", "As", "As", "As", "As", "In", "In", "In", "In", "In", "S", "In", "S", "S", "S", "S", "S", "S", "S", "S", "S", "S", "S", "Mo", "Mo", "Mo", "Mo", "Mo", "Mo", "Mo", "Mo", "Mo", "Mo", "Mo", "Mo", "S", "S", "S", "S", "S", "S", "S", "S", "S", "S", "S", "S", "S", "S", "S", "S", "S", "S", "Mo", "Mo", "Mo", "Mo", "Mo", "Mo", "Mo", "Mo", "Mo"], "cartesian_positions_angstrom": [[-3.859, -7.564, -19.648], [-0.908, -1.762, -19.656], [-2.378, -4.507, -19.558], [-7.11, 3.069, -19.62], [-8.579, 0.258, -19.492], [-10.084, -2.534, -19.431], [-5.351, 0.437, -19.114], [-6.725, -2.421, -18.939], [-8.126, -5.275, -18.98], [-1.969, 0.492, -19.082], [-4.741, -5.226, -18.947], [-3.359, -2.301, -18.968], [-8.925, 2.636, -17.165], [-4.069, -8.06, -17.061], [-2.262, -4.428, -16.668], [-10.539, -4.18, -16.303], [-6.526, -4.205, -16.24], [-3.506, 0.103, -16.205], [-5.564, 0.008, -15.948], [-2.228, -2.233, -15.321], [-10.603, -1.994, -14.972], [-6.492, -6.258, -14.932], [-6.247, -2.318, -14.733], [-6.344, 2.209, -14.736], [-8.62, 2.116, -13.616], [-4.281, -6.404, -13.568], [-8.486, -2.038, -13.504], [-4.081, -2.219, -13.451], [-8.485, -6.285, -13.329], [-0.03, -0.024, -12.111], [-4.219, -0.031, -12.056], [-8.51, 0.068, -12.054], [-4.218, -4.333, -12.026], [-8.507, -4.132, -11.972], [-6.367, 0.004, -10.531], [-10.669, -4.236, -10.511], [-2.107, 0.0, -10.502], [-6.35, -4.222, -10.488], [-10.602, -0.016, -10.477], [-6.368, 2.126, -8.963], [-10.622, -2.133, -8.936], [-6.373, -6.364, -8.955], [-6.368, -2.099, -8.946], [-2.126, -2.122, -8.949], [-8.495, -6.372, -7.501], [-8.495, -2.124, -7.501], [-4.247, -6.372, -7.501], [-4.247, -2.124, -7.501], [-8.495, 2.124, -7.501], [-8.495, -4.248, -6.048], [-8.495, 0.0, -6.048], [-4.247, -4.248, -6.048], [-4.247, 0.0, -6.048], [0.0, 0.0, -6.048], [-10.618, -4.248, -4.501], [-10.618, 0.0, -4.501], [-6.371, -4.248, -4.501], [-6.371, 0.0, -4.501], [-2.124, 0.0, -4.501], [-6.371, 2.124, -2.952], [-10.618, -2.124, -2.952], [-6.371, -6.372, -2.952], [-6.371, -2.124, -2.952], [-2.124, -2.124, -2.952], [-8.495, -6.372, -1.5], [-8.495, -2.124, -1.5], [-4.247, -6.372, -1.5], [-4.247, -2.124, -1.5], [-8.495, 2.124, -1.5], [-8.495, -4.248, -0.047], [-8.495, 0.0, -0.047], [-4.247, -4.248, -0.047], [-4.247, 0.0, -0.047], [0.0, 0.0, -0.047], [-10.618, -4.248, 1.5], [-10.618, 0.0, 1.5], [-6.371, -4.248, 1.5], [-6.371, 0.0, 1.5], [-2.124, 0.0, 1.5], [-6.371, 2.124, 3.048], [-10.618, -2.124, 3.048], [-6.371, -6.372, 3.048], [-6.371, -2.124, 3.048], [-2.124, -2.124, 3.048], [-8.495, -6.372, 4.501], [-8.495, -2.124, 4.501], [-4.247, -6.372, 4.501], [-4.247, -2.124, 4.501], [-8.495, 2.124, 4.501], [-8.495, -4.248, 5.954], [-8.495, 0.0, 5.954], [-4.247, -4.248, 5.954], [-4.247, 0.0, 5.954], [0.0, 0.0, 5.954], [-10.618, -4.248, 7.501], [-10.618, 0.0, 7.501], [-6.371, -4.248, 7.501], [-6.371, 0.0, 7.501], [-2.124, 0.0, 7.501], [-6.355, 2.121, 9.045], [-10.632, -2.131, 9.078], [-6.324, -6.373, 9.06], [-6.428, -2.114, 9.06], [-2.129, -2.121, 9.022], [-4.261, -2.106, 10.432], [-8.502, 2.12, 10.457], [-8.466, -6.34, 10.471], [-4.234, -6.453, 10.57], [-8.529, -2.127, 10.574], [-4.326, -4.221, 11.864], [-4.15, 0.018, 11.88], [-8.59, 0.06, 11.973], [-8.539, -4.282, 12.022], [-8.462, 4.108, 12.062], [-6.312, 0.102, 13.323], [-2.299, -4.068, 13.495], [-6.364, -4.373, 13.515], [-2.107, 0.024, 13.573], [-10.587, -4.407, 13.686], [-6.557, -2.09, 14.692], [-11.046, -2.069, 14.831], [-5.618, -6.409, 15.145], [-5.908, 1.921, 15.3], [-2.511, -1.929, 15.322], [-8.69, -1.644, 15.926], [-8.548, 0.932, 15.95], [-4.803, -1.54, 16.399], [-7.873, -6.581, 16.462], [-5.35, -6.452, 18.404], [-3.926, -3.751, 18.454], [-2.503, -0.842, 18.389], [-7.63, 3.511, 18.365], [-10.543, -2.176, 18.419], [-8.974, 0.626, 18.546], [-5.71, 0.762, 18.887], [-7.184, -2.099, 18.958], [-8.596, -4.815, 19.004], [-3.437, 1.54, 18.991], [-4.896, -1.531, 18.992], [-6.292, -4.28, 19.176], [-3.55, -5.674, 20.023], [-0.724, -0.007, 19.952], [-2.083, -2.76, 19.972], [-9.305, -1.105, 20.111], [-10.701, -3.85, 20.08], [-7.758, 1.912, 20.101], [-6.368, -2.306, 21.183], [-7.899, -5.359, 21.198], [-4.977, 0.393, 21.099], [-5.629, -4.592, 21.342], [-2.704, 0.996, 21.202], [-4.093, -1.781, 21.2], [-2.311, -4.465, 21.629], [-3.761, -7.35, 21.644], [-0.845, -1.66, 21.644], [-8.821, -2.983, 21.777], [-6.017, 2.649, 21.776], [-7.419, -0.133, 21.759], [-6.357, -2.417, 23.875], [-7.812, -5.299, 23.867], [-4.965, 0.371, 23.902], [-4.338, -5.218, 24.005], [-1.613, 0.423, 23.99], [-3.02, -2.322, 24.008], [-9.641, -0.766, 24.362], [-11.051, -3.69, 24.352], [-8.269, 2.027, 24.474], [-8.788, -2.965, 24.445], [-5.988, 2.569, 24.516], [-7.363, -0.139, 24.541], [-5.883, -4.36, 25.49], [-3.185, 1.145, 25.53], [-4.543, -1.573, 25.597], [-3.145, -3.975, 25.664], [-4.66, -6.92, 25.626], [-1.775, -1.229, 25.708]]}, "structure_relaxed_in_r2scan": {"lattice_angstrom": [[-8.495, 4.248, 0.0], [-4.247, -8.496, 0.0], [3.376, 2.021, 46.433]], "species": ["Mo", "Mo", "Mo", "S", "S", "S", "S", "S", "S", "S", "S", "S", "S", "P", "S", "S", "S", "S", "S", "In", "In", "In", "In", "In", "P", "P", "P", "P", "P", "In", "In", "In", "In", "In", "As", "As", "As", "As", "As", "In", "In", "In", "In", "In", "P", "P", "P", "P", "P", "In", "In", "In", "In", "In", "As", "As", "As", "As", "As", "In", "In", "In", "In", "In", "P", "P", "P", "P", "P", "In", "In", "In", "In", "In", "As", "As", "As", "As", "As", "In", "In", "In", "In", "In", "P", "P", "P", "P", "P", "In", "In", "In", "In", "In", "As", "As", "As", "As", "As", "In", "In", "In", "In", "In", "P", "P", "P", "P", "P", "In", "In", "In", "In", "In", "As", "As", "As", "As", "As", "In", "In", "In", "In", "In", "S", "In", "S", "S", "S", "S", "S", "S", "S", "S", "S", "S", "S", "Mo", "Mo", "Mo", "Mo", "Mo", "Mo", "Mo", "Mo", "Mo", "Mo", "Mo", "Mo", "S", "S", "S", "S", "S", "S", "S", "S", "S", "S", "S", "S", "S", "S", "S", "S", "S", "S", "Mo", "Mo", "Mo", "Mo", "Mo", "Mo", "Mo", "Mo", "Mo"], "cartesian_positions_angstrom": [[-3.837, -7.548, -19.7], [-0.916, -1.738, -19.707], [-2.384, -4.587, -19.673], [-7.119, 3.062, -19.696], [-8.588, 0.273, -19.571], [-10.054, -2.576, -19.514], [-5.338, 0.422, -19.1], [-6.752, -2.413, -19.036], [-8.14, -5.294, -19.032], [-1.964, 0.492, -19.121], [-4.74, -5.213, -19.064], [-3.35, -2.342, -19.063], [-8.95, 2.656, -17.209], [-4.04, -8.054, -17.095], [-2.205, -4.45, -16.669], [-10.505, -4.212, -16.341], [-6.574, -4.219, -16.271], [-3.502, 0.107, -16.202], [-5.58, 0.008, -15.92], [-2.227, -2.249, -15.348], [-10.606, -2.031, -14.998], [-6.522, -6.259, -14.93], [-6.242, -2.344, -14.747], [-6.336, 2.228, -14.738], [-8.623, 2.107, -13.644], [-4.29, -6.426, -13.594], [-8.488, -2.039, -13.521], [-4.072, -2.25, -13.46], [-8.496, -6.275, -13.307], [-0.036, -0.037, -12.123], [-4.222, -0.05, -12.068], [-8.51, 0.065, -12.063], [-4.22, -4.364, -12.038], [-8.506, -4.113, -11.966], [-6.368, -0.003, -10.535], [-10.676, -4.238, -10.513], [-2.112, -0.004, -10.508], [-6.346, -4.228, -10.489], [-10.606, -0.021, -10.483], [-6.365, 2.121, -8.966], [-10.622, -2.135, -8.937], [-6.373, -6.368, -8.955], [-6.367, -2.106, -8.947], [-2.126, -2.127, -8.952], [-8.495, -6.372, -7.501], [-8.495, -2.124, -7.501], [-4.247, -6.372, -7.501], [-4.247, -2.124, -7.501], [-8.495, 2.124, -7.501], [-8.495, -4.248, -6.048], [-8.495, 0.0, -6.048], [-4.247, -4.248, -6.048], [-4.247, 0.0, -6.048], [0.0, 0.0, -6.048], [-10.618, -4.248, -4.501], [-10.618, 0.0, -4.501], [-6.371, -4.248, -4.501], [-6.371, 0.0, -4.501], [-2.124, 0.0, -4.501], [-6.371, 2.124, -2.952], [-10.618, -2.124, -2.952], [-6.371, -6.372, -2.952], [-6.371, -2.124, -2.952], [-2.124, -2.124, -2.952], [-8.495, -6.372, -1.5], [-8.495, -2.124, -1.5], [-4.247, -6.372, -1.5], [-4.247, -2.124, -1.5], [-8.495, 2.124, -1.5], [-8.495, -4.248, -0.047], [-8.495, 0.0, -0.047], [-4.247, -4.248, -0.047], [-4.247, 0.0, -0.047], [0.0, 0.0, -0.047], [-10.618, -4.248, 1.5], [-10.618, 0.0, 1.5], [-6.371, -4.248, 1.5], [-6.371, 0.0, 1.5], [-2.124, 0.0, 1.5], [-6.371, 2.124, 3.048], [-10.618, -2.124, 3.048], [-6.371, -6.372, 3.048], [-6.371, -2.124, 3.048], [-2.124, -2.124, 3.048], [-8.495, -6.372, 4.501], [-8.495, -2.124, 4.501], [-4.247, -6.372, 4.501], [-4.247, -2.124, 4.501], [-8.495, 2.124, 4.501], [-8.495, -4.248, 5.954], [-8.495, 0.0, 5.954], [-4.247, -4.248, 5.954], [-4.247, 0.0, 5.954], [0.0, 0.0, 5.954], [-10.618, -4.248, 7.501], [-10.618, 0.0, 7.501], [-6.371, -4.248, 7.501], [-6.371, 0.0, 7.501], [-2.124, 0.0, 7.501], [-6.351, 2.122, 9.049], [-10.634, -2.129, 9.088], [-6.328, -6.376, 9.058], [-6.428, -2.112, 9.057], [-2.121, -2.124, 9.027], [-4.261, -2.103, 10.42], [-8.495, 2.12, 10.464], [-8.463, -6.33, 10.474], [-4.247, -6.451, 10.573], [-8.522, -2.117, 10.578], [-4.362, -4.211, 11.859], [-4.146, 0.016, 11.868], [-8.561, 0.06, 11.987], [-8.524, -4.27, 12.033], [-8.467, 4.112, 12.072], [-6.279, 0.127, 13.336], [-2.308, -4.052, 13.44], [-6.371, -4.343, 13.555], [-2.123, 0.032, 13.579], [-10.577, -4.399, 13.682], [-6.537, -2.047, 14.753], [-11.042, -2.045, 14.822], [-5.609, -6.403, 15.162], [-5.895, 1.931, 15.318], [-2.472, -1.986, 15.268], [-8.694, -1.564, 15.95], [-8.507, 1.021, 16.06], [-4.748, -1.516, 16.466], [-7.862, -6.476, 16.54], [-5.343, -6.457, 18.553], [-3.943, -3.737, 18.574], [-2.455, -0.825, 18.501], [-7.61, 3.489, 18.51], [-10.49, -2.17, 18.531], [-8.957, 0.617, 18.632], [-5.753, 0.805, 19.011], [-7.139, -2.091, 19.016], [-8.627, -4.831, 19.149], [-3.487, 1.509, 19.107], [-4.847, -1.407, 19.091], [-6.329, -4.324, 19.255], [-3.482, -5.617, 20.127], [-0.708, -0.052, 20.09], [-2.081, -2.772, 20.077], [-9.273, -1.084, 20.251], [-10.7, -3.814, 20.216], [-7.78, 1.878, 20.244], [-6.404, -2.379, 21.251], [-7.88, -5.301, 21.332], [-5.006, 0.45, 21.251], [-5.588, -4.604, 21.408], [-2.725, 1.015, 21.292], [-4.141, -1.752, 21.303], [-2.305, -4.441, 21.763], [-3.794, -7.301, 21.747], [-0.883, -1.658, 21.775], [-8.842, -2.971, 21.887], [-6.017, 2.679, 21.915], [-7.412, -0.158, 21.888], [-6.354, -2.439, 24.009], [-7.795, -5.296, 23.997], [-4.95, 0.383, 24.051], [-4.365, -5.212, 24.122], [-1.592, 0.441, 24.122], [-2.98, -2.349, 24.159], [-9.648, -0.803, 24.521], [-11.084, -3.64, 24.527], [-8.222, 2.015, 24.584], [-8.788, -3.019, 24.564], [-5.943, 2.669, 24.639], [-7.37, -0.197, 24.664], [-5.909, -4.403, 25.666], [-3.13, 1.22, 25.683], [-4.542, -1.616, 25.728], [-3.216, -4.02, 25.797], [-4.663, -6.875, 25.773], [-1.8, -1.165, 25.83]]}}, {"contact_face": "(001)", "contact_strains_percent": [-2.1, -6.4], "area_angstrom2": 36.1, "formula": "As10In20Mo12P8S20", "electron_barrier_eV": 0.36, "hole_barrier_eV": 0.39, "interface_energy_J_per_m2": 0.34, "k_mesh": [4, 4, 1], "largest_force_eV_per_angstrom": 0.121, "relaxation_settled": true, "thickest_mixed_layer_angstrom": 0.0, "contact_atoms": 32, "contact_atoms_over_3.6_angstrom_from_the_semiconductors": 24, "structure_from_the_learned_potential": {"lattice_angstrom": [[4.247, 4.248, 0.0], [-4.247, 4.248, 0.0], [0.581, -1.728, 43.567]], "species": ["S", "S", "Mo", "Mo", "Mo", "Mo", "S", "S", "S", "S", "In", "In", "As", "As", "In", "In", "P", "P", "In", "In", "As", "As", "In", "In", "P", "P", "In", "In", "As", "As", "In", "In", "P", "P", "In", "In", "As", "As", "In", "In", "P", "P", "In", "In", "As", "As", "In", "In", "S", "S", "S", "S", "Mo", "Mo", "Mo", "Mo", "S", "S", "S", "S", "Mo", "Mo", "S", "S", "S", "S", "Mo", "Mo", "S", "S"], "cartesian_positions_angstrom": [[3.123, 4.476, -17.282], [1.0, 6.648, -17.278], [0.478, 1.878, -15.891], [-1.626, 3.972, -15.861], [1.035, 4.625, -15.792], [-0.998, 6.648, -15.751], [-1.587, 1.91, -14.592], [-3.716, 4.06, -14.534], [1.61, 2.992, -14.168], [-0.507, 5.047, -14.075], [0.022, 0.764, -12.088], [-0.044, 3.612, -11.733], [2.197, 4.251, -10.559], [-2.235, 4.236, -10.488], [2.16, 2.129, -8.961], [2.089, 6.338, -8.95], [0.0, 6.372, -7.501], [0.0, 2.124, -7.501], [0.0, 0.0, -6.048], [0.0, 4.248, -6.048], [2.124, 4.248, -4.501], [-2.124, 4.248, -4.501], [2.124, 2.124, -2.952], [2.124, 6.372, -2.952], [0.0, 6.372, -1.5], [0.0, 2.124, -1.5], [0.0, 0.0, -0.047], [0.0, 4.248, -0.047], [2.124, 4.248, 1.5], [-2.124, 4.248, 1.5], [2.124, 2.124, 3.048], [2.124, 6.372, 3.048], [0.0, 6.372, 4.501], [0.0, 2.124, 4.501], [0.0, 0.0, 5.954], [0.0, 4.248, 5.954], [2.124, 4.248, 7.501], [-2.124, 4.248, 7.501], [2.091, 2.122, 9.054], [2.153, 6.374, 9.044], [0.007, 6.367, 10.446], [-0.009, 2.113, 10.552], [0.04, 4.308, 11.945], [-0.0, 8.417, 11.962], [-2.106, 4.34, 13.483], [2.126, 4.162, 13.557], [-1.464, 2.152, 14.726], [1.375, 2.087, 15.085], [1.395, 6.793, 17.07], [3.462, 4.659, 17.146], [-1.848, 5.765, 17.496], [0.276, 3.602, 17.625], [-0.21, 7.27, 18.745], [1.84, 5.25, 18.77], [-1.829, 3.721, 18.849], [0.389, 1.487, 18.874], [1.978, 3.152, 20.278], [-0.183, 5.284, 20.281], [-3.412, 4.155, 20.557], [-1.249, 2.077, 20.511], [-0.642, 7.012, 22.156], [1.572, 4.799, 22.15], [-2.078, 5.496, 23.126], [0.062, 3.368, 23.136], [3.488, 4.685, 23.475], [1.354, 6.791, 23.39], [2.015, 3.188, 24.437], [-0.119, 5.34, 24.394], [0.545, 1.745, 26.006], [-1.563, 3.865, 26.028]]}, "structure_relaxed_in_r2scan": {"lattice_angstrom": [[4.247, 4.248, 0.0], [-4.247, 4.248, 0.0], [0.559, -1.777, 43.546]], "species": ["S", "S", "Mo", "Mo", "Mo", "Mo", "S", "S", "S", "S", "In", "In", "As", "As", "In", "In", "P", "P", "In", "In", "As", "As", "In", "In", "P", "P", "In", "In", "As", "As", "In", "In", "P", "P", "In", "In", "As", "As", "In", "In", "P", "P", "In", "In", "As", "As", "In", "In", "S", "S", "S", "S", "Mo", "Mo", "Mo", "Mo", "S", "S", "S", "S", "Mo", "Mo", "S", "S", "S", "S", "Mo", "Mo", "S", "S"], "cartesian_positions_angstrom": [[3.174, 4.562, -17.274], [1.023, 6.723, -17.251], [0.504, 1.981, -15.892], [-1.566, 4.01, -15.887], [1.05, 4.721, -15.809], [-0.947, 6.727, -15.768], [-1.563, 1.974, -14.596], [-3.67, 4.133, -14.521], [1.671, 3.109, -14.179], [-0.489, 5.118, -14.079], [0.015, 0.748, -12.018], [-0.035, 3.549, -11.726], [2.18, 4.246, -10.541], [-2.207, 4.241, -10.485], [2.159, 2.128, -8.956], [2.09, 6.344, -8.952], [0.0, 6.372, -7.501], [0.0, 2.124, -7.501], [0.0, 0.0, -6.048], [0.0, 4.248, -6.048], [2.124, 4.248, -4.501], [-2.124, 4.248, -4.501], [2.124, 2.124, -2.952], [2.124, 6.372, -2.952], [0.0, 6.372, -1.5], [0.0, 2.124, -1.5], [0.0, 0.0, -0.047], [0.0, 4.248, -0.047], [2.124, 4.248, 1.5], [-2.124, 4.248, 1.5], [2.124, 2.124, 3.048], [2.124, 6.372, 3.048], [0.0, 6.372, 4.501], [0.0, 2.124, 4.501], [0.0, 0.0, 5.954], [0.0, 4.248, 5.954], [2.124, 4.248, 7.501], [-2.124, 4.248, 7.501], [2.099, 2.121, 9.05], [2.156, 6.374, 9.039], [0.013, 6.369, 10.442], [-0.005, 2.119, 10.538], [0.034, 4.307, 11.941], [0.003, 8.426, 11.947], [-2.111, 4.335, 13.474], [2.132, 4.179, 13.531], [-1.415, 2.154, 14.693], [1.379, 2.106, 15.025], [1.352, 6.792, 17.057], [3.367, 4.629, 17.153], [-1.908, 5.723, 17.497], [0.251, 3.623, 17.571], [-0.255, 7.246, 18.742], [1.758, 5.254, 18.787], [-1.782, 3.62, 18.863], [0.24, 1.554, 18.869], [1.898, 3.142, 20.254], [-0.237, 5.268, 20.224], [-3.436, 4.182, 20.494], [-1.297, 2.053, 20.568], [-0.715, 7.039, 22.095], [1.532, 4.759, 22.131], [-2.11, 5.499, 23.092], [0.043, 3.38, 23.222], [3.474, 4.701, 23.429], [1.322, 6.817, 23.299], [2.071, 3.159, 24.434], [-0.16, 5.442, 24.382], [0.564, 1.754, 25.963], [-1.57, 3.879, 26.02]]}}, {"contact_face": "(100)", "contact_strains_percent": [-0.8, -2.1], "area_angstrom2": 108.3, "formula": "As24In54Mo32P24S56", "electron_barrier_eV": -0.02, "hole_barrier_eV": 0.77, "interface_energy_J_per_m2": 0.56, "rough_electron_barriers_at_the_semiconductors_upper_and_lower_faces_from_the_field_in_its_middle_eV": [-0.42, 0.38], "k_mesh": [4, 2, 1], "largest_force_eV_per_angstrom": 0.117, "relaxation_settled": true, "thickest_mixed_layer_angstrom": 0.0, "contact_atoms": 88, "contact_atoms_over_3.6_angstrom_from_the_semiconductors": 71, "structure_from_the_learned_potential": {"lattice_angstrom": [[0.0, 8.496, 0.0], [-12.742, 0.0, 0.0], [4.876, -2.511, 40.15]], "species": ["S", "S", "S", "S", "S", "S", "S", "S", "Mo", "Mo", "Mo", "Mo", "S", "S", "S", "S", "Mo", "Mo", "Mo", "Mo", "S", "S", "S", "S", "S", "S", "S", "S", "In", "In", "In", "In", "In", "In", "As", "As", "As", "As", "As", "As", "In", "In", "In", "In", "In", "In", "P", "P", "P", "P", "P", "P", "In", "In", "In", "In", "In", "In", "As", "As", "As", "As", "As", "As", "In", "In", "In", "In", "In", "In", "P", "P", "P", "P", "P", "P", "In", "In", "In", "In", "In", "In", "As", "As", "As", "As", "As", "As", "In", "In", "In", "In", "In", "In", "P", "P", "P", "P", "P", "P", "In", "In", "In", "In", "In", "In", "As", "As", "As", "As", "As", "As", "In", "In", "In", "In", "In", "In", "P", "P", "P", "P", "P", "P", "In", "In", "In", "In", "In", "In", "S", "S", "S", "S", "S", "S", "S", "S", "Mo", "Mo", "Mo", "Mo", "S", "S", "S", "S", "Mo", "Mo", "Mo", "Mo", "S", "S", "S", "S", "S", "S", "S", "S", "Mo", "Mo", "Mo", "Mo", "S", "S", "S", "S", "Mo", "Mo", "Mo", "Mo", "S", "S", "S", "S", "S", "S", "S", "S", "Mo", "Mo", "Mo", "Mo", "S", "S", "S", "S", "Mo", "Mo", "Mo", "Mo"], "cartesian_positions_angstrom": [[-4.745, 4.132, -17.44], [-7.967, 4.126, -17.354], [-11.122, 4.128, -17.391], [-1.605, 4.132, -17.314], [-9.556, 1.389, -17.034], [-3.152, 1.4, -17.039], [-6.366, 1.39, -16.986], [-0.002, 1.444, -16.844], [-8.056, 7.95, -16.36], [-4.662, 7.926, -16.387], [-11.028, 7.935, -16.355], [-1.696, 7.965, -16.33], [0.004, 6.52, -15.463], [-6.363, 6.494, -15.496], [-3.177, 6.352, -15.461], [-9.54, 6.353, -15.457], [-8.104, 2.317, -15.346], [-4.622, 2.322, -15.367], [-10.94, 2.315, -15.266], [-1.791, 2.313, -15.242], [-6.36, 3.577, -14.426], [0.008, 3.487, -14.209], [-7.878, 0.443, -14.116], [-4.836, 0.434, -14.147], [-11.047, 0.404, -14.074], [-1.682, 0.409, -14.05], [-9.445, 3.534, -13.965], [-3.295, 3.528, -13.958], [0.004, 7.847, -12.135], [0.0, 4.928, -12.022], [-4.182, 4.957, -11.901], [-8.566, 4.955, -11.896], [-8.527, 7.804, -11.886], [-4.21, 7.81, -11.899], [-6.372, 4.188, -10.603], [-2.07, 0.023, -10.526], [-10.668, 0.026, -10.528], [-6.366, 8.428, -10.49], [-2.071, 4.304, -10.481], [-10.674, 4.302, -10.477], [-10.632, 6.425, -8.925], [-10.623, 2.144, -8.975], [-6.37, 6.297, -8.944], [-6.371, 2.091, -8.986], [-2.112, 6.423, -8.925], [-2.12, 2.144, -8.977], [-8.495, 6.372, -7.501], [-8.495, 2.124, -7.501], [-4.247, 6.372, -7.501], [-4.247, 2.124, -7.501], [0.0, 6.372, -7.501], [0.0, 2.124, -7.501], [-8.495, 8.496, -6.048], [-8.495, 4.248, -6.048], [-4.247, 8.496, -6.048], [-4.247, 4.248, -6.048], [0.0, 0.0, -6.048], [0.0, 4.248, -6.048], [-10.618, 8.496, -4.501], [-10.618, 4.248, -4.501], [-6.371, 8.496, -4.501], [-6.371, 4.248, -4.501], [-2.124, 8.496, -4.501], [-2.124, 4.248, -4.501], [-10.618, 6.372, -2.952], [-10.618, 2.124, -2.952], [-6.371, 6.372, -2.952], [-6.371, 2.124, -2.952], [-2.124, 6.372, -2.952], [-2.124, 2.124, -2.952], [-8.495, 6.372, -1.5], [-8.495, 2.124, -1.5], [-4.247, 6.372, -1.5], [-4.247, 2.124, -1.5], [0.0, 6.372, -1.5], [0.0, 2.124, -1.5], [-8.495, 8.496, -0.047], [-8.495, 4.248, -0.047], [-4.247, 8.496, -0.047], [-4.247, 4.248, -0.047], [0.0, 0.0, -0.047], [0.0, 4.248, -0.047], [-10.618, 8.496, 1.5], [-10.618, 4.248, 1.5], [-6.371, 8.496, 1.5], [-6.371, 4.248, 1.5], [-2.124, 8.496, 1.5], [-2.124, 4.248, 1.5], [-10.618, 6.372, 3.048], [-10.618, 2.124, 3.048], [-6.371, 6.372, 3.048], [-6.371, 2.124, 3.048], [-2.124, 6.372, 3.048], [-2.124, 2.124, 3.048], [-8.495, 6.372, 4.501], [-8.495, 2.124, 4.501], [-4.247, 6.372, 4.501], [-4.247, 2.124, 4.501], [0.0, 6.372, 4.501], [0.0, 2.124, 4.501], [-8.495, 8.496, 5.954], [-8.495, 4.248, 5.954], [-4.247, 8.496, 5.954], [-4.247, 4.248, 5.954], [0.0, 0.0, 5.954], [0.0, 4.248, 5.954], [-10.618, 8.496, 7.501], [-10.618, 4.248, 7.501], [-6.371, 8.496, 7.501], [-6.371, 4.248, 7.501], [-2.124, 8.496, 7.501], [-2.124, 4.248, 7.501], [-10.605, 6.345, 9.031], [-10.582, 2.136, 8.974], [-6.383, 6.358, 9.113], [-6.389, 2.142, 9.041], [-2.162, 6.383, 9.044], [-2.124, 2.12, 8.979], [0.001, 2.093, 10.36], [-4.208, 2.204, 10.465], [-8.511, 2.054, 10.493], [-0.042, 6.278, 10.491], [-8.525, 6.337, 10.625], [-4.219, 6.461, 10.674], [-12.056, 8.446, 11.563], [-9.303, 8.482, 11.828], [-8.896, 4.142, 11.888], [-3.697, 4.266, 11.914], [-12.654, 4.135, 11.858], [-4.262, 0.188, 12.036], [-10.911, 3.848, 13.672], [-6.182, 0.683, 13.772], [-1.606, 3.85, 13.684], [-12.625, 0.697, 13.879], [-7.546, 3.85, 13.926], [-4.859, 3.824, 14.026], [-3.098, 0.734, 14.205], [-9.353, 0.761, 14.226], [-11.208, 1.985, 15.148], [-1.277, 2.014, 15.13], [-7.581, 1.963, 15.219], [-4.885, 1.91, 15.278], [-12.613, 6.431, 15.138], [-6.236, 6.471, 15.288], [-9.382, 6.277, 15.215], [-3.086, 6.282, 15.228], [-11.122, 4.85, 16.042], [-1.359, 4.827, 16.021], [-7.704, 4.833, 16.143], [-4.764, 4.867, 16.193], [-9.41, 2.918, 16.704], [-3.035, 2.922, 16.742], [-12.615, 2.949, 16.821], [-6.25, 2.942, 16.975], [-1.441, 0.216, 17.086], [-11.038, 0.233, 17.161], [-7.808, 0.174, 17.159], [-4.672, 0.186, 17.258], [-9.317, 6.689, 17.477], [-12.727, 6.73, 17.44], [-2.93, 6.707, 17.477], [-6.359, 6.706, 17.596], [-7.872, 5.172, 18.5], [-11.044, 5.335, 18.349], [-1.441, 5.172, 18.378], [-4.62, 5.364, 18.495], [-9.324, 1.251, 18.843], [-12.727, 1.284, 18.895], [-2.944, 1.252, 18.837], [-6.369, 1.248, 18.953], [-7.887, 2.631, 20.064], [-10.997, 2.596, 19.894], [-1.501, 2.661, 20.017], [-4.626, 2.572, 19.922], [-9.413, 7.659, 19.899], [-12.64, 7.735, 20.011], [-3.017, 7.657, 19.897], [-6.29, 7.703, 20.086], [-7.973, 0.551, 21.134], [-10.918, 0.559, 21.035], [-1.576, 0.569, 21.089], [-4.542, 0.533, 21.046], [-9.434, 5.142, 21.465], [-12.625, 4.97, 21.45], [-3.076, 5.128, 21.437], [-6.267, 4.959, 21.489], [-7.967, 3.605, 22.426], [-10.928, 3.587, 22.37], [-1.583, 3.607, 22.386], [-4.558, 3.578, 22.375]]}, "structure_relaxed_in_r2scan": {"lattice_angstrom": [[0.0, 8.496, 0.0], [-12.742, 0.0, 0.0], [4.868, -2.717, 40.087]], "species": ["S", "S", "S", "S", "S", "S", "S", "S", "Mo", "Mo", "Mo", "Mo", "S", "S", "S", "S", "Mo", "Mo", "Mo", "Mo", "S", "S", "S", "S", "S", "S", "S", "S", "In", "In", "In", "In", "In", "In", "As", "As", "As", "As", "As", "As", "In", "In", "In", "In", "In", "In", "P", "P", "P", "P", "P", "P", "In", "In", "In", "In", "In", "In", "As", "As", "As", "As", "As", "As", "In", "In", "In", "In", "In", "In", "P", "P", "P", "P", "P", "P", "In", "In", "In", "In", "In", "In", "As", "As", "As", "As", "As", "As", "In", "In", "In", "In", "In", "In", "P", "P", "P", "P", "P", "P", "In", "In", "In", "In", "In", "In", "As", "As", "As", "As", "As", "As", "In", "In", "In", "In", "In", "In", "P", "P", "P", "P", "P", "P", "In", "In", "In", "In", "In", "In", "S", "S", "S", "S", "S", "S", "S", "S", "Mo", "Mo", "Mo", "Mo", "S", "S", "S", "S", "Mo", "Mo", "Mo", "Mo", "S", "S", "S", "S", "S", "S", "S", "S", "Mo", "Mo", "Mo", "Mo", "S", "S", "S", "S", "Mo", "Mo", "Mo", "Mo", "S", "S", "S", "S", "S", "S", "S", "S", "Mo", "Mo", "Mo", "Mo", "S", "S", "S", "S", "Mo", "Mo", "Mo", "Mo"], "cartesian_positions_angstrom": [[-4.711, 4.127, -17.42], [-7.98, 4.152, -17.299], [-11.089, 4.138, -17.392], [-1.604, 4.16, -17.277], [-9.53, 1.363, -17.027], [-3.142, 1.354, -17.032], [-6.35, 1.414, -16.964], [0.012, 1.477, -16.888], [-7.963, 7.887, -16.349], [-4.722, 7.868, -16.398], [-11.092, 7.909, -16.393], [-1.596, 7.908, -16.348], [0.032, 6.48, -15.404], [-6.344, 6.441, -15.419], [-3.152, 6.402, -15.445], [-9.544, 6.416, -15.436], [-8.091, 2.334, -15.356], [-4.594, 2.346, -15.392], [-10.914, 2.381, -15.318], [-1.8, 2.379, -15.3], [-6.338, 3.497, -14.325], [0.032, 3.502, -14.164], [-7.905, 0.442, -14.122], [-4.792, 0.445, -14.166], [-11.097, 0.471, -14.144], [-1.586, 0.465, -14.105], [-9.451, 3.579, -14.002], [-3.256, 3.59, -14.012], [-0.009, 7.803, -12.134], [0.008, 4.93, -12.029], [-4.2, 4.987, -11.916], [-8.544, 4.983, -11.909], [-8.508, 7.801, -11.885], [-4.228, 7.808, -11.908], [-6.369, 4.185, -10.596], [-2.077, 0.013, -10.546], [-10.673, 0.024, -10.558], [-6.365, 8.463, -10.492], [-2.079, 4.261, -10.512], [-10.66, 4.268, -10.501], [-10.631, 6.403, -8.955], [-10.621, 2.126, -8.981], [-6.369, 6.308, -8.961], [-6.37, 2.108, -8.975], [-2.114, 6.39, -8.954], [-2.122, 2.124, -8.983], [-8.495, 6.372, -7.501], [-8.495, 2.124, -7.501], [-4.247, 6.372, -7.501], [-4.247, 2.124, -7.501], [0.0, 6.372, -7.501], [0.0, 2.124, -7.501], [-8.495, 8.496, -6.048], [-8.495, 4.248, -6.048], [-4.247, 8.496, -6.048], [-4.247, 4.248, -6.048], [0.0, 0.0, -6.048], [0.0, 4.248, -6.048], [-10.618, 8.496, -4.501], [-10.618, 4.248, -4.501], [-6.371, 8.496, -4.501], [-6.371, 4.248, -4.501], [-2.124, 8.496, -4.501], [-2.124, 4.248, -4.501], [-10.618, 6.372, -2.952], [-10.618, 2.124, -2.952], [-6.371, 6.372, -2.952], [-6.371, 2.124, -2.952], [-2.124, 6.372, -2.952], [-2.124, 2.124, -2.952], [-8.495, 6.372, -1.5], [-8.495, 2.124, -1.5], [-4.247, 6.372, -1.5], [-4.247, 2.124, -1.5], [0.0, 6.372, -1.5], [0.0, 2.124, -1.5], [-8.495, 8.496, -0.047], [-8.495, 4.248, -0.047], [-4.247, 8.496, -0.047], [-4.247, 4.248, -0.047], [0.0, 0.0, -0.047], [0.0, 4.248, -0.047], [-10.618, 8.496, 1.5], [-10.618, 4.248, 1.5], [-6.371, 8.496, 1.5], [-6.371, 4.248, 1.5], [-2.124, 8.496, 1.5], [-2.124, 4.248, 1.5], [-10.618, 6.372, 3.048], [-10.618, 2.124, 3.048], [-6.371, 6.372, 3.048], [-6.371, 2.124, 3.048], [-2.124, 6.372, 3.048], [-2.124, 2.124, 3.048], [-8.495, 6.372, 4.501], [-8.495, 2.124, 4.501], [-4.247, 6.372, 4.501], [-4.247, 2.124, 4.501], [0.0, 6.372, 4.501], [0.0, 2.124, 4.501], [-8.495, 8.496, 5.954], [-8.495, 4.248, 5.954], [-4.247, 8.496, 5.954], [-4.247, 4.248, 5.954], [0.0, 0.0, 5.954], [0.0, 4.248, 5.954], [-10.618, 8.496, 7.501], [-10.618, 4.248, 7.501], [-6.371, 8.496, 7.501], [-6.371, 4.248, 7.501], [-2.124, 8.496, 7.501], [-2.124, 4.248, 7.501], [-10.594, 6.34, 9.056], [-10.589, 2.145, 8.988], [-6.375, 6.344, 9.148], [-6.378, 2.146, 9.048], [-2.166, 6.377, 9.064], [-2.129, 2.123, 8.992], [-0.008, 2.19, 10.377], [-4.207, 2.205, 10.483], [-8.505, 2.08, 10.483], [-0.032, 6.308, 10.495], [-8.529, 6.299, 10.655], [-4.196, 6.423, 10.708], [-12.088, 8.53, 11.538], [-9.34, 8.5, 11.769], [-8.906, 4.105, 11.966], [-3.641, 4.218, 11.989], [-12.644, 4.206, 11.933], [-4.214, 0.185, 12.028], [-10.893, 3.746, 13.674], [-6.148, 0.543, 13.801], [-1.579, 3.764, 13.711], [-12.585, 0.459, 13.921], [-7.516, 3.746, 13.939], [-4.83, 3.72, 14.05], [-3.009, 0.653, 14.117], [-9.36, 0.691, 14.167], [-11.23, 1.857, 15.18], [-1.168, 1.881, 15.158], [-7.535, 1.836, 15.218], [-4.849, 1.785, 15.272], [-12.576, 6.233, 15.117], [-6.191, 6.312, 15.269], [-9.356, 6.236, 15.138], [-3.049, 6.247, 15.166], [-10.987, 4.787, 16.092], [-1.423, 4.778, 16.054], [-7.756, 4.798, 16.134], [-4.641, 4.819, 16.219], [-9.391, 2.772, 16.678], [-2.99, 2.771, 16.712], [-12.579, 2.914, 16.829], [-6.2, 2.859, 16.908], [-1.354, 0.11, 17.046], [-11.036, 0.118, 17.152], [-7.741, 0.07, 17.089], [-4.652, 0.079, 17.222], [-9.299, 6.615, 17.468], [-12.703, 6.622, 17.438], [-2.924, 6.634, 17.49], [-6.315, 6.609, 17.588], [-7.841, 5.085, 18.468], [-11.008, 5.255, 18.392], [-1.432, 5.088, 18.387], [-4.59, 5.264, 18.516], [-9.274, 1.11, 18.77], [-12.714, 1.125, 18.86], [-2.896, 1.107, 18.771], [-6.353, 1.097, 18.888], [-7.86, 2.484, 20.008], [-10.969, 2.443, 19.834], [-1.481, 2.5, 19.988], [-4.598, 2.425, 19.844], [-9.392, 7.524, 19.852], [-12.631, 7.586, 20.009], [-2.999, 7.521, 19.863], [-6.271, 7.571, 20.064], [-7.981, 0.408, 21.103], [-10.882, 0.416, 21.001], [-1.592, 0.419, 21.081], [-4.507, 0.402, 21.013], [-9.423, 4.926, 21.396], [-12.616, 4.774, 21.364], [-3.054, 4.913, 21.395], [-6.247, 4.772, 21.376], [-7.923, 3.411, 22.352], [-10.93, 3.402, 22.305], [-1.548, 3.396, 22.335], [-4.567, 3.396, 22.318]]}}, {"contact_face": "(101)", "contact_strains_percent": [2.9, -6.4], "area_angstrom2": 72.2, "formula": "As20In40Mo24P16S40", "electron_barrier_eV": 0.3, "hole_barrier_eV": 0.45, "interface_energy_J_per_m2": 0.59, "k_mesh": [4, 2, 1], "largest_force_eV_per_angstrom": 0.097, "relaxation_settled": true, "thickest_mixed_layer_angstrom": 0.0, "contact_atoms": 64, "contact_atoms_over_3.6_angstrom_from_the_semiconductors": 50, "structure_from_the_learned_potential": {"lattice_angstrom": [[4.247, 4.248, 0.0], [-8.495, 8.496, 0.0], [0.342, 1.743, 44.5]], "species": ["Mo", "Mo", "S", "S", "Mo", "Mo", "S", "S", "S", "S", "S", "S", "In", "In", "In", "In", "As", "As", "As", "As", "In", "In", "In", "In", "P", "P", "P", "P", "In", "In", "In", "In", "As", "As", "As", "As", "In", "In", "In", "In", "P", "P", "P", "P", "In", "In", "In", "In", "As", "As", "As", "As", "In", "In", "In", "In", "P", "P", "P", "P", "In", "In", "In", "In", "As", "As", "As", "As", "In", "In", "In", "In", "P", "P", "P", "P", "In", "In", "In", "In", "As", "As", "As", "As", "In", "In", "In", "In", "S", "S", "S", "S", "S", "S", "Mo", "Mo", "S", "S", "Mo", "Mo", "Mo", "Mo", "S", "S", "Mo", "Mo", "S", "S", "S", "S", "S", "S", "S", "S", "Mo", "Mo", "S", "S", "Mo", "Mo", "Mo", "Mo", "S", "S", "Mo", "Mo", "S", "S", "S", "S", "S", "S", "S", "S", "Mo", "Mo", "S", "S", "Mo", "Mo"], "cartesian_positions_angstrom": [[-0.305, 2.497, -15.469], [1.893, 4.852, -15.462], [0.202, 6.383, -15.502], [-1.879, 4.224, -15.35], [-6.495, 6.635, -15.103], [-4.476, 8.666, -15.019], [-4.204, 6.37, -14.986], [-2.091, 8.505, -14.857], [-6.85, 8.966, -14.55], [1.058, 3.443, -13.727], [-1.421, 1.675, -13.541], [-4.011, 10.636, -13.47], [-4.255, 8.376, -12.159], [-8.446, 8.602, -12.152], [-0.022, 7.578, -11.858], [0.061, 4.752, -11.853], [-2.136, 8.5, -10.558], [-6.348, 8.533, -10.546], [-2.166, 4.264, -10.538], [2.221, 4.261, -10.425], [-2.156, 6.394, -8.955], [-2.132, 10.643, -8.982], [2.12, 2.134, -8.934], [2.156, 6.394, -8.93], [0.0, 6.372, -7.501], [-4.247, 6.372, -7.501], [-4.247, 10.62, -7.501], [0.0, 2.124, -7.501], [0.0, 8.496, -6.048], [-4.247, 8.496, -6.048], [0.0, 0.0, -6.048], [0.0, 4.248, -6.048], [-2.124, 8.496, -4.501], [-6.371, 8.496, -4.501], [2.124, 4.248, -4.501], [-2.124, 4.248, -4.501], [-2.124, 6.372, -2.952], [-2.124, 10.62, -2.952], [2.124, 2.124, -2.952], [2.124, 6.372, -2.952], [0.0, 6.372, -1.5], [-4.247, 6.372, -1.5], [-4.247, 10.62, -1.5], [0.0, 2.124, -1.5], [0.0, 8.496, -0.047], [-4.247, 8.496, -0.047], [0.0, 0.0, -0.047], [0.0, 4.248, -0.047], [-2.124, 8.496, 1.5], [-6.371, 8.496, 1.5], [2.124, 4.248, 1.5], [-2.124, 4.248, 1.5], [-2.124, 6.372, 3.048], [-2.124, 10.62, 3.048], [2.124, 2.124, 3.048], [2.124, 6.372, 3.048], [0.0, 6.372, 4.501], [-4.247, 6.372, 4.501], [-4.247, 10.62, 4.501], [0.0, 2.124, 4.501], [0.0, 8.496, 5.954], [-4.247, 8.496, 5.954], [0.0, 0.0, 5.954], [0.0, 4.248, 5.954], [-2.124, 8.496, 7.501], [-6.371, 8.496, 7.501], [2.124, 4.248, 7.501], [-2.124, 4.248, 7.501], [-2.141, 6.373, 9.046], [-2.139, 10.614, 9.057], [2.158, 2.128, 9.042], [2.1, 6.374, 9.04], [0.009, 2.148, 10.442], [-0.024, 6.383, 10.504], [-4.258, 6.319, 10.514], [-4.241, 10.603, 10.545], [0.017, 0.068, 11.905], [-0.004, 4.241, 11.914], [-4.233, 8.421, 11.962], [0.012, 8.466, 12.017], [2.129, 4.33, 13.405], [-6.371, 8.442, 13.53], [-2.083, 4.249, 13.557], [-2.133, 8.456, 13.577], [-5.883, 10.668, 14.842], [-3.054, 10.585, 14.848], [-2.047, 2.14, 15.142], [-2.257, 6.339, 15.176], [-0.478, 0.684, 16.532], [0.008, 6.586, 16.492], [1.294, 3.16, 16.712], [-1.677, 3.767, 17.562], [-2.134, 8.517, 17.857], [-4.269, 6.409, 17.987], [-1.974, 6.136, 18.032], [-4.008, 4.116, 18.11], [-6.43, 8.724, 18.344], [-4.268, 10.804, 18.492], [2.692, 3.999, 18.451], [0.344, 1.803, 18.46], [-5.909, 10.193, 20.1], [-7.869, 8.161, 20.141], [0.993, 3.456, 20.063], [-1.155, 1.281, 20.155], [-3.69, 6.018, 20.242], [-1.704, 8.029, 20.132], [-1.368, 5.716, 20.234], [-3.588, 3.638, 20.29], [-4.066, 8.42, 20.891], [-6.17, 6.298, 20.894], [-6.952, 9.243, 22.154], [-4.833, 11.354, 22.136], [-1.149, 3.428, 22.565], [0.922, 5.611, 22.624], [1.206, 3.288, 22.707], [-0.995, 1.062, 22.695], [-3.494, 5.741, 22.829], [-1.384, 7.858, 22.781], [-5.196, 7.371, 22.995], [-3.007, 9.564, 22.964], [-2.851, 7.263, 24.519], [-5.005, 5.078, 24.535], [-4.531, 8.914, 24.67], [-6.664, 6.753, 24.728], [-0.686, 2.904, 24.776], [1.492, 5.111, 24.823], [1.669, 2.75, 24.914], [-0.421, 0.57, 24.887], [-1.031, 5.452, 25.332], [-3.164, 3.327, 25.365], [-3.986, 6.23, 26.597], [-1.852, 8.328, 26.626], [-6.631, 8.803, 27.217], [-4.56, 11.023, 27.28], [-4.254, 8.701, 27.26], [-6.496, 6.441, 27.376], [-0.488, 2.752, 27.327], [1.688, 4.892, 27.43], [-2.1, 4.532, 27.351], [-0.074, 6.483, 27.388]]}, "structure_relaxed_in_r2scan": {"lattice_angstrom": [[4.247, 4.248, 0.0], [-8.495, 8.496, 0.0], [0.374, 1.693, 44.501]], "species": ["Mo", "Mo", "S", "S", "Mo", "Mo", "S", "S", "S", "S", "S", "S", "In", "In", "In", "In", "As", "As", "As", "As", "In", "In", "In", "In", "P", "P", "P", "P", "In", "In", "In", "In", "As", "As", "As", "As", "In", "In", "In", "In", "P", "P", "P", "P", "In", "In", "In", "In", "As", "As", "As", "As", "In", "In", "In", "In", "P", "P", "P", "P", "In", "In", "In", "In", "As", "As", "As", "As", "In", "In", "In", "In", "P", "P", "P", "P", "In", "In", "In", "In", "As", "As", "As", "As", "In", "In", "In", "In", "S", "S", "S", "S", "S", "S", "Mo", "Mo", "S", "S", "Mo", "Mo", "Mo", "Mo", "S", "S", "Mo", "Mo", "S", "S", "S", "S", "S", "S", "S", "S", "Mo", "Mo", "S", "S", "Mo", "Mo", "Mo", "Mo", "S", "S", "Mo", "Mo", "S", "S", "S", "S", "S", "S", "S", "S", "Mo", "Mo", "S", "S", "Mo", "Mo"], "cartesian_positions_angstrom": [[-0.271, 2.453, -15.486], [1.924, 4.869, -15.476], [0.227, 6.393, -15.509], [-1.835, 4.206, -15.342], [-6.521, 6.575, -15.094], [-4.516, 8.572, -14.997], [-4.219, 6.282, -15.015], [-2.118, 8.435, -14.835], [-6.904, 8.958, -14.576], [1.114, 3.405, -13.737], [-1.409, 1.694, -13.534], [-3.974, 10.58, -13.414], [-4.285, 8.271, -12.13], [-8.419, 8.588, -12.2], [-0.042, 7.534, -11.855], [0.088, 4.712, -11.869], [-2.148, 8.504, -10.57], [-6.372, 8.532, -10.53], [-2.164, 4.264, -10.575], [2.256, 4.251, -10.439], [-2.15, 6.384, -8.97], [-2.134, 10.635, -8.984], [2.121, 2.139, -8.934], [2.156, 6.4, -8.951], [0.0, 6.372, -7.501], [-4.247, 6.372, -7.501], [-4.247, 10.62, -7.501], [0.0, 2.124, -7.501], [0.0, 8.496, -6.048], [-4.247, 8.496, -6.048], [0.0, 0.0, -6.048], [0.0, 4.248, -6.048], [-2.124, 8.496, -4.501], [-6.371, 8.496, -4.501], [2.124, 4.248, -4.501], [-2.124, 4.248, -4.501], [-2.124, 6.372, -2.952], [-2.124, 10.62, -2.952], [2.124, 2.124, -2.952], [2.124, 6.372, -2.952], [0.0, 6.372, -1.5], [-4.247, 6.372, -1.5], [-4.247, 10.62, -1.5], [0.0, 2.124, -1.5], [0.0, 8.496, -0.047], [-4.247, 8.496, -0.047], [0.0, 0.0, -0.047], [0.0, 4.248, -0.047], [-2.124, 8.496, 1.5], [-6.371, 8.496, 1.5], [2.124, 4.248, 1.5], [-2.124, 4.248, 1.5], [-2.124, 6.372, 3.048], [-2.124, 10.62, 3.048], [2.124, 2.124, 3.048], [2.124, 6.372, 3.048], [0.0, 6.372, 4.501], [-4.247, 6.372, 4.501], [-4.247, 10.62, 4.501], [0.0, 2.124, 4.501], [0.0, 8.496, 5.954], [-4.247, 8.496, 5.954], [0.0, 0.0, 5.954], [0.0, 4.248, 5.954], [-2.124, 8.496, 7.501], [-6.371, 8.496, 7.501], [2.124, 4.248, 7.501], [-2.124, 4.248, 7.501], [-2.143, 6.373, 9.048], [-2.138, 10.616, 9.066], [2.163, 2.126, 9.047], [2.111, 6.372, 9.045], [0.018, 2.143, 10.448], [-0.023, 6.384, 10.499], [-4.255, 6.334, 10.522], [-4.244, 10.612, 10.55], [0.022, 0.07, 11.94], [0.011, 4.244, 11.912], [-4.241, 8.438, 11.985], [0.007, 8.465, 12.012], [2.117, 4.388, 13.428], [-6.371, 8.458, 13.573], [-2.083, 4.239, 13.53], [-2.126, 8.463, 13.59], [-5.917, 10.712, 14.858], [-3.1, 10.581, 14.851], [-2.058, 2.198, 15.204], [-2.366, 6.321, 15.135], [-0.472, 0.705, 16.539], [-0.066, 6.63, 16.429], [1.243, 3.22, 16.715], [-1.694, 3.709, 17.578], [-2.221, 8.494, 17.837], [-4.38, 6.4, 18.015], [-2.088, 6.096, 18.0], [-4.076, 4.096, 18.096], [-6.457, 8.79, 18.343], [-4.274, 10.845, 18.51], [2.683, 4.037, 18.471], [0.284, 1.857, 18.485], [-5.919, 10.218, 20.112], [-7.859, 8.21, 20.135], [0.975, 3.49, 20.082], [-1.159, 1.287, 20.195], [-3.683, 6.084, 20.249], [-1.735, 8.025, 20.128], [-1.364, 5.722, 20.178], [-3.606, 3.688, 20.302], [-4.073, 8.45, 20.872], [-6.186, 6.356, 20.946], [-6.932, 9.252, 22.149], [-4.834, 11.387, 22.164], [-1.128, 3.428, 22.54], [0.927, 5.615, 22.637], [1.239, 3.296, 22.719], [-1.003, 1.063, 22.692], [-3.469, 5.742, 22.877], [-1.386, 7.867, 22.756], [-5.2, 7.331, 22.996], [-2.953, 9.617, 22.946], [-2.814, 7.317, 24.546], [-5.0, 5.014, 24.544], [-4.517, 8.936, 24.616], [-6.616, 6.722, 24.758], [-0.689, 2.878, 24.766], [1.541, 5.11, 24.832], [1.676, 2.747, 24.941], [-0.386, 0.553, 24.885], [-1.0, 5.442, 25.348], [-3.113, 3.287, 25.335], [-3.934, 6.19, 26.537], [-1.78, 8.268, 26.631], [-6.56, 8.758, 27.2], [-4.521, 11.0, 27.33], [-4.178, 8.676, 27.254], [-6.455, 6.384, 27.372], [-0.476, 2.735, 27.283], [1.745, 4.842, 27.428], [-2.055, 4.52, 27.351], [-0.028, 6.435, 27.392]]}}], "notes_on_the_results": {"notes": ["at electron barriers under 0.10 eV the Fermi level is inside r²SCAN's own conduction band, whose electrons may hold the barrier up", "the search could add or remove atoms at the chemical potentials given, as if from a reservoir, and the interface energy includes what that gained; had the two crystals been their only source, with pure elements left over or the alloy's proportions shifted, the same cells would give 1.03 J/m², or less if those elements reacted in turn", "along (001) this ordered alloy is a stack of pure planes, and the search tried only three of each face's four endings, so which parent compound's layer meets the contact, and a surplus of up to a plane, may come from that limit or from only a slight preference"]}, "run_times": ["structure search with the learned potential PET-MAD, 6 runs (70 to 190 atoms): 541 to 1,127 s each on 16 vCPUs (AMD EPYC).", "r²SCAN relaxation in our DFT code, 4 runs (70 to 190 atoms): 108 to 2,091 s each on 16 vCPUs (AMD EPYC, Intel Xeon).", "r²SCAN single point in our DFT code (176 atoms): 879 s on 60 vCPUs (AMD EPYC).", "r²SCAN single point in our DFT code, 2 runs (70 to 140 atoms): 112 to 205 s each on 16 vCPUs (Intel Xeon).", "r²SCAN single point in our DFT code (190 atoms): 177 s on 60 vCPUs (Intel Xeon)."]}